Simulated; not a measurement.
{"formula": "EuEr2S4", "space_group": "Pnma", "property": "magnetic ground state among collinear orders", "method": {"name": "r²SCAN", "program": "our DFT code", "known_error": "On compounds whose moments are Eu's in our tests, it told rightly whether a magnet has a net moment or is an antiferromagnet in 40 of 65, gave a net moment to 25 of the 51 antiferromagnets, and gave moments to all 6 that have no magnetic order. Its competing phases and elements may have used any of our builds. Put on one zero, their energies agreed within 0.13 meV per atom in nine of ten, but about one magnetic run in fifty ended in another state."}, "notes": ["The moments are spins alone, and a site's is that within a sphere whose radius is about 0.4 of its atom's shortest bond.", "Er is calculated as trivalent, with its 4f electrons held in the core, so their moment and levels are left out. Its PAW file is pslibrary's, regenerated with an added f projector that was set by agreement with VASP.", "r²SCAN can make the volume of a compound of divalent Eu 5% too small.", "r²SCAN puts europium's filled 4f states too high, so the real gap may be much wider than r²SCAN's."], "caution": "Some of these results are doubtful; see the notes after them.", "structure": {"cell": {"a": 11.856, "b": 3.929, "c": 14.14}, "sites": [["Eu", "4c", 0.2419, 0.25, 0.1627], ["Er", "4c", 0.0658, 0.25, 0.3891], ["Er", "4c", 0.0826, 0.25, 0.9002], ["S", "4c", 0.0883, 0.25, 0.5783], ["S", "4c", 0.2936, 0.25, 0.8246], ["S", "4c", 0.3697, 0.25, 0.529], ["S", "4c", 0.4753, 0.25, 0.2844]], "relaxed_in": "r²SCAN", "starting_structure": "a calculated one from the Materials Project"}, "values": {"magnetic_order_without_the_4f_moments_of_Er": "antiferromagnetic", "kind_of_order_is_decided_in_this_method": false, "net_moment_without_the_4f_moments_of_Er_μB_per_formula_unit": 0.0, "site_moments_without_the_4f_moments_of_Er_μB": {"Eu": [6.84, -6.84]}, "list_of_orders": [{"order": "the ground state's order (spins opposed in all of the Eu–Eu pairs at 6.42 Å and none at 7.34 Å)", "energy_meV_per_magnetic_atom": -0.8}, {"order": "spins opposed in all of the Eu–Eu pairs at 6.42 Å and half at 7.34 Å", "energy_meV_per_magnetic_atom": -0.6}, {"order": "spins opposed in half of the Eu–Eu pairs at 6.42 Å and none at 7.34 Å", "energy_meV_per_magnetic_atom": -0.4}, {"order": "spins opposed in all of the Eu–Eu pairs at 6.42 Å and all at 7.34 Å", "energy_meV_per_magnetic_atom": -0.4}, {"order": "parallel spins", "energy_meV_per_magnetic_atom": 0}]}, "ground_state": {"method": "r²SCAN", "program": "our DFT code", "energy_above_hull_meV_per_atom": 0}, "notes_on_the_results": {"notes": ["By their coarse meshes of k-points, the list's energies can be several meV off.", "The magnetic order is undecided, since the lowest states are too close to rank with confidence. One of them has a net moment of 7.0 μB per formula unit, and the values are for another. Spins are parallel out to 3.93 Å, and opposed in all of the Eu–Eu pairs at 6.42 Å and in none at 7.34 Å. The spins form alternating (100) layers, 5.9 Å apart. The pairs that S bridges at over 140° are Eu–S–Eu at 6.42 Å (161°), all opposed.", "This is the lowest state found from 12 collinear starts. The list's distances and energies, per Eu, are from rougher runs with fewer k-points, on the structure relaxed from parallel spins. With the full k-points, and relaxed only where that promised a gain, this state lies 0.7 meV per Eu below parallel spins. Relaxing this order promised next to no gain, so its structure is the one to which the parallel start relaxed. The list leaves out further states, from −0.2 up."]}}